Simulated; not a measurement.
{"formula": "Y2Se2S", "space_group": "Immm", "property": "surface energy and band edges", "of": {"face": "(1 0 1)", "termination": "YSe, with S at 1.26 Å beneath it as cut"}, "method": {"name": "r²SCAN+rVV10 on a slab, with HSE06 for the band edges that are marked so", "program": "dft", "known_error": "In our tests on ten faces, ionisation energies were on average 0.4 eV off in HSE06 and 0.8 in r²SCAN, and up to 1.1 and 1.7 too low (MgO), and seven faces' affinities 0.3 and 0.4 eV off on average, and up to 0.9 and 1.2; the surface energy is untested."}, "notes": ["The cut breaks 5.5 Y–S (2.76 Å) and 5.5 Y–Se (2.84 Å) bonds per nm², for the two new faces together.", "The slab is bare and stoichiometric. A learned potential (PET-OMat) chose its cut and starting positions, from which r²SCAN+rVV10 relaxed it, with its middle held. A reconstruction may have been missed.", "The remaining notes are on the crystal's structure and ground state.", "The gap in r²SCAN+rVV10 is typically 20 to 30% too narrow, by our tests."], "structure": {"cell": {"a": 3.971, "b": 5.656, "c": 12.222}, "sites": [["Y", "4i", 0, 0, 0.1567], ["Se", "4j", 0.5, 0, 0.3223], ["S", "2b", 0, 0.5, 0.5]], "relaxed_in": "r²SCAN+rVV10", "starting_structure": "a calculated one, made by putting other elements into a structure from the Materials Project or the Crystallography Open Database and relaxing it with the learned potential PET-OMat", "slab": {"atoms": 30, "thickness_A": 22.7, "surface_cell": {"a": 5.66, "b": 7.02, "gamma": 113.8}}}, "values": {"surface_energy_J_per_m2": 0.86, "ionisation_energy_eV": 4.68, "electron_affinity_eV": 3.28, "ionisation_energy_hse06_eV": 4.91, "electron_affinity_hse06_eV": 3.05, "gap_at_face_eV": 1.4, "tensile_surface_stress_averaged_over_directions_N_per_m": 0.9, "outer_atoms_move_out_from_slab_middle_A": {"Se": 0.21, "Y": -0.21}}, "ground_state": {"method": "r²SCAN+rVV10", "program": "dft", "energy_above_hull_meV_per_atom": 37, "magnetic_order": "none"}, "notes_on_the_results": {"notes": ["The remaining notes are on the crystal's structure and ground state.", "The crystal lies 37 meV per atom above another structure of this formula, one built by analogy with a form of Sm₂Se₂S, in space group Cmcm."]}, "run_times": {"this_property": ["The learned potential PET-OMat, first guess at the structure, which DFT may not use (5 atoms): 8 s on 4 vCPUs (Intel Xeon).", "The learned potential PET-OMat, screening and relaxations of candidate slabs, 3 runs (at most 128 atoms): from 28 s (1 face) to 2.4 min (14 faces) on 16 vCPUs, summing to 3.4 min.", "r²SCAN+rVV10 relaxation in a fixed cell, 6 runs (cell with vacuum): from 12 s (15 atoms, 15 k-points, 4 steps) to 22 s (40 atoms, 10 k-points, 5 steps) on 16 vCPUs, summing to 93 s.", "r²SCAN+rVV10 single point, 7 runs: from 10 s (5 atoms, 112 k-points) to 26 s (30 atoms, 4 k-points, cell with vacuum) on 4 vCPUs (Intel Xeon), summing to 2.1 min.", "r²SCAN+rVV10 single point, 5 runs (cell with vacuum): from 6 s (20 atoms, 16 k-points) to 20 s (30 atoms, 16 k-points) on 16 vCPUs, summing to 68 s.", "r²SCAN+rVV10 single point with band energies, 3 runs (cell with vacuum): from 13 s (20 atoms, 18 k-points, bands at 32 k-points) to 58 s (40 atoms, 12 k-points, bands at 21 k-points) on 16 vCPUs, summing to 1.8 min.", "r²SCAN+rVV10 single point with band energies, 2 runs (5 atoms, bands at 1 k-point): 8 s (48 k-points) and 9 s (135 k-points) on 4 vCPUs (Intel Xeon).", "HSE06 single point with band energies (5 atoms, 135 k-points, bands at 4 k-points): 15 s on 16 vCPUs (AMD EPYC).", "HSE06 single point, 3 runs (cell with vacuum): from 18 s (15 atoms, 8 k-points) to 79 s (20 atoms, 9 k-points) on 16 vCPUs, summing to 2.5 min.", "Together these used 3.0 vCPU-hours.", "These runs were for 3 cuts of its faces together."]}}